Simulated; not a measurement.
{"formula": "C10H8F5O4Re", "space_group": "P-1", "property": "spin–orbit splittings at the band edges", "method": {"name": "r²SCAN with spin–orbit coupling", "program": "dft", "known_error": "In our tests on 11 semiconductors with no atom heavier than tellurium, r²SCAN's split-off energies were typically 5% under the measured ones (in Carrier and Wei, arXiv:cond-mat/0403409), while its gaps are usually too narrow, and its spin splittings have had only one test against measurement (Sakano et al., arXiv:1205.3005)."}, "notes": ["The bands, and so the gap, were made self-consistent with spin–orbit coupling, with no atom moved.", "The crystal has an inversion, which with time reversal keeps every level twofold, so no band's spins are split.", "Coordinates of k are in the reciprocal axes of the conventional cell.", "The remaining notes are on the crystal's structure and ground state.", "In a crystal of molecules, the gap in r²SCAN+rVV10 was typically 35 to 45% narrower than by G₀W₀ in our tests."], "values": {"r²SCAN_gap_without_the_coupling_eV": 2.41, "r²SCAN_gap_with_the_coupling_eV": 2.36, "valence_top_at": "zone-boundary point k = (0.5, 0.5, 0.5)", "conduction_bottom_at": "zone-boundary point k = (0, 0, 0.5)", "valence_spin_splitting_meV": 0, "valence_spin_splitting_coefficient_α_eV_Å": 0, "conduction_spin_splitting_meV": 0, "conduction_spin_splitting_coefficient_α_eV_Å": 0}, "structure": {"cell": {"a": 6.496, "b": 9.313, "c": 9.881, "alpha": 71.57, "beta": 83.46, "gamma": 80.26}, "sites": [["Re", "2i", 0.0467, 0.0869, 0.3368], ["H", "2i", 0.0391, 0.4668, 0.6898], ["H", "2i", 0.1469, 0.795, 0.22], ["H", "2i", 0.1462, 0.306, 0.8268], ["H", "2i", 0.1251, 0.6937, 0.4067], ["H", "2i", 0.2715, 0.3871, 0.5062], ["H", "2i", 0.3798, 0.1173, 0.5404], ["H", "2i", 0.4041, 0.0811, 0.7264], ["H", "2i", 0.4411, 0.3472, 0.6457], ["C", "2i", 0.0391, 0.7505, 0.3106], ["C", "2i", 0.1072, 0.347, 0.7152], ["C", "2i", 0.2347, 0.8038, 0.7695], ["C", "2i", 0.2892, 0.8356, 0.8883], ["C", "2i", 0.2991, 0.3196, 0.6167], ["C", "2i", 0.3155, 0.1505, 0.6346], ["C", "2i", 0.3665, 0.6882, 0.7289], ["C", "2i", 0.4035, 0.3516, 0.0854], ["C", "2i", 0.4578, 0.3908, 0.1995], ["C", "2i", 0.4675, 0.7613, 0.9598], ["O", "2i", 0.0994, 0.1181, 0.6644], ["O", "2i", 0.1041, 0.2542, 0.3467], ["O", "2i", 0.178, 0.9426, 0.4843], ["O", "2i", 0.1875, 0.0629, 0.188], ["F", "2i", 0.1726, 0.9418, 0.9391], ["F", "2i", 0.2299, 0.4222, 0.0203], ["F", "2i", 0.3259, 0.6445, 0.6193], ["F", "2i", 0.342, 0.5062, 0.2378], ["F", "2i", 0.4841, 0.201, 0.9296]], "relaxed_in": "r²SCAN+rVV10", "starting_structure": "a measured one from the Crystallography Open Database"}, "ground_state": {"method": "r²SCAN+rVV10", "program": "dft", "energy_above_hull_meV_per_atom": 353, "magnetic_order": "none"}, "notes_on_the_results": {"notes": ["Without the coupling, neither edge is a threefold level that lies clear of the other bands, so no split-off energy is given.", "The remaining notes are on the crystal's structure and ground state.", "Its volume ends 6% smaller than in the measured structure from which it began. The calculation leaves out thermal and zero-point expansion."]}, "run_times": {"this_property": ["r²SCAN single point, 2 runs (56 atoms): 5 s (18 k-points) and 13 s (72 k-points) on 16 vCPUs (AMD EPYC).", "r²SCAN single point with band energies, 2 runs (56 atoms, 18 k-points): 15 s (bands at 86 k-points) and 47 s (bands at 67 k-points) on 16 vCPUs.", "r²SCAN+SOC single point with band energies (56 atoms, 18 k-points, with a search for the band edges over many further k-points): 81 s on 16 vCPUs (Intel Xeon).", "Together these used 43 vCPU-minutes."]}}